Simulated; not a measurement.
{"formula": "UNH", "space_group": "R-3m", "property": "orbital make-up of the electronic states", "method": {"name": "r²SCAN, with Löwdin's projections of the states", "program": "our DFT code", "known_error": "In our tests on 61 crystals, our DFT code and VASP agreed within 0.05 eV on a centre and 1 point on a share nine times in ten, but another choice of orbitals often changes a share by 10 to 60% of itself, and typically moves a centre by 0.1 eV, or by 0.3 for an early metal's d and 0.7 for a metal's p."}, "notes": ["Our DFT code projects the states on free atoms' orbitals, made orthogonal by Löwdin's method, and our own script averages over energy, so counts and shares are approximate.", "A shell's centre is the mean energy of the middle 80% of its filled states, over all its element's atoms, and its marks are the means around their 10% and 90% points. Its count includes its share of the bonds, so a formally empty shell has one too.", "What a shell has below the lowest energy that is counted, as in the 2s bands of N, O and F, is left out, so its count can be short.", "Energies are from the Fermi level, and states are counted down to −12 eV. A shell may have gaps between its marks, so its centre is a mean and needn't be a level. Weight in a distant band can pull a mark far out, and the centre too.", "In reality the 5f states of U are much changed by spin–orbit coupling and by correlation, which are left out, so their figures are only a rough guide.", "Densities of states are of both spins, and are converged to about 5%, except beside narrow peaks and in dips. Those at the Fermi level are averaged over about 0.1 eV, so beside a steep edge they take in its tail.", "The rest of the states lies in shells that aren't named, such as most elements' outer s, or in no orbital, as between the atoms. Most metals' empty p shells aren't projected on, so their neighbours' counts and shares take in part of that weight.", "The d shell of U is wide enough to take in part of the neighbours' states, so its weight in the filled states and at the Fermi level can be too high.", "The remaining notes are on the crystal's structure and ground state.", "A partly filled 5f shell has several states in r²SCAN, and a calculation can end in one that is up to 0.1 eV per atom above the lowest, with another gap and another ranking of the magnetic orders. In our tests, r²SCAN's volumes for metals with moments on uranium ran from 4% too small to 7% too large. In our tests against measurement, r²SCAN bound U₂N₃ too strongly, by 0.12 to 0.15 eV per atom, though it had UN's formation energy right.", "DFT can miss strong correlation in the 5f bands of uranium, so the real states at the Fermi level may be quite different.", "r²SCAN can give a metal moments that are too large, or that the real one lacks, and can choose the wrong order."], "caution": "The crystal's structure or ground state is in some doubt; see the notes after the results.", "values": {"filled_shells": {"U 6d": {"electrons_per_atom": 1.9, "centre_eV": -4.34, "lower_mark_eV": -5.8, "upper_mark_eV": -2.1}, "U 5f": {"electrons_per_atom": 2.8, "centre_eV": -1.33, "lower_mark_eV": -3.9, "upper_mark_eV": -0.2}, "N 2p": {"electrons_per_atom": 3.7, "centre_eV": -3.86, "lower_mark_eV": -5.4, "upper_mark_eV": -2.7}, "H 1s": {"electrons_per_atom": 1.1, "centre_eV": -4.42, "lower_mark_eV": -6.1, "upper_mark_eV": -2.9}}, "states_at_the_fermi_level_per_eV_per_atom": 0.44, "mean_states_per_eV_per_atom_in_ranges_from_the_fermi_level": {"−1.5 to 0 eV": 0.44, "−0.3 to 0 eV": 0.57, "0 to 0.3 eV": 0.54, "0 to 1.5 eV": 1.31}, "shares_at_the_fermi_level_percent": {"U 5f": 91, "U 6d": 6, "N 2p": 2, "the rest": 1}, "states_at_the_fermi_level_per_eV_per_atom_of_its_element": {"U 6d": 0.079, "U 5f": 1.19, "N 2p": 0.029, "H 1s": 0.005}}, "structure": {"cell": {"a": 3.827, "c": 18.571}, "sites": [["U", "6c", 0, 0, 0.2427], ["N", "6c", 0, 0, 0.1172], ["H", "6c", 0, 0, 0.3699]], "relaxed_in": "r²SCAN", "starting_structure": "a calculated one, made by putting other elements into a structure from the Materials Project or the Crystallography Open Database and relaxing it with the learned potential PET-OMat"}, "ground_state": {"method": "r²SCAN", "program": "our DFT code", "energy_above_hull_meV_per_atom": 0, "magnetic_order": "ferromagnetic"}, "notes_on_the_results": {"notes": ["Within 1.5 eV of the Fermi level the density of states, per eV and atom and averaged over about 0.1 eV, is highest (2.02) at +1.40 eV. Unaveraged, it is under 0.002, as in a gap or a very light band, from about −1.78 to −0.98 eV.", "The remaining notes are on the crystal's structure and ground state.", "The ground state's moments on uranium are the spins alone, without the orbital moments that spin–orbit coupling brings. The real moments on uranium, and their order, may be quite different, and in many such metals they vanish."]}, "run_times": {"this_property": ["Our DFT code, r²SCAN single point with density of states (6 atoms, 11×11×11 k-mesh, 20×20×20 k-mesh for the density of states, spin-polarised): 50 s on 16 vCPUs (Intel Xeon)."]}}